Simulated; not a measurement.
{"formula": "CrNiRuGa", "space_group": "F-43m", "property": "plasma frequency and Fermi velocity", "method": {"name": "r²SCAN", "program": "The DFT code and BoltzTraP2 26.3.1", "known_error": "In our tests on 28 metals, its plasma frequencies missed the measured ones by 13% in the median and were mostly too high, most of all in the magnets Fe and FeSn, at 1.7 and 2.6 times the measured."}, "notes": ["BoltzTraP2 interpolated the bands from 328 irreducible k-points. The sums over the Fermi surface are at 300 K, without spin–orbit coupling. The plasma frequency is Drude's, unscreened. All electrons are taken to have one mean free path λ, which isn't calculated. Correlations that make electrons heavier are left out.", "These are the figures of the magnetic order that is given, and can change much with that order.", "The remaining notes are on the crystal's structure and ground state.", "r²SCAN puts the magnetic metals Cr, Fe and Co too low in energy beside many of their compounds, so one that has been made can seem unstable, most of all where that element is among its competing phases.", "r²SCAN can give a metal moments that are too large, or that the real one lacks, and can choose the wrong order."], "structure": {"cell": {"a": 5.877}, "sites": [["Cr", "4a", 0, 0, 0], ["Ni", "4c", 0.25, 0.25, 0.25], ["Ru", "4d", 0.75, 0.75, 0.75], ["Ga", "4b", 0.5, 0.5, 0.5]], "relaxed_in": "r²SCAN", "starting_structure": "a calculated one from the Open Quantum Materials Database"}, "values": {"plasma_frequency_eV": 2.58, "rms_fermi_velocity_1e5_m_per_s": 2.71, "resistivity_times_mean_free_path_1e-16_ohm_m2": 22.1, "spin_polarisation_of_current_percent": 66}, "ground_state": {"method": "r²SCAN", "program": "dft", "energy_above_hull_meV_per_atom": 29, "magnetic_order": "ferromagnetic"}, "notes_on_the_results": {"notes": ["The mean plasma frequency is 2.35 eV for the majority spin and 1.07 eV for the minority spin, which add in squares. In these sums the two spins have 0.42 and 0.02 states per eV and atom, with root-mean-square velocities of 2.52 and 5.26 × 10⁵ m/s. With one relaxation time, the current's spin polarisation is 66%, in favour of the majority spin."]}, "run_times": {"this_property": ["r²SCAN single point with band energies, 5 runs (4 atoms, 16×16×16 k-mesh, spin-polarised): from 12 s (bands at 56 k-points) to 36 s (bands at 320 k-points) on 4 vCPUs (AMD EPYC), summing to 2.0 min.", "BoltzTraP2, band interpolation and Boltzmann transport, 3 runs (4 atoms): from 6 s (8 bands, 56 irreducible k-points) to 10 s (9 bands, 328 irreducible k-points) on 4 vCPUs, summing to 23 s.", "Together these used 9.7 vCPU-minutes."]}}